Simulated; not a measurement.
{"title": "Further dissociation, on bare monoclinic ZrO₂(-111): first ZnEt₂ dissociates at its bond to Et; and in this step the fragment gives Et to the face", "sort": "further dissociation", "process": "Steps of this sort occur in chemical vapour and atomic layer deposition. These molecules and this surface are one of many combinations that were calculated for comparison, and need not be a working process.", "equation": "ZnEt* → Zn* + Et*", "notation": "A star marks what is bound to the surface. Et is ethyl.", "surface": "bare monoclinic ZrO₂(-111), carrying the product of ZnEt₂ → ZnEt* + Et*. Its Zn atom is bonded to one O of the face's own", "molecules": ["ZnEt₂, diethylzinc (DEZ)"], "series": [{"series": "on several surfaces: first ZnEt₂ dissociates at its bond to Et; and in this step the fragment gives Et to the face", "what_changes": "the surface", "here": "bare monoclinic ZrO₂(-111)"}, {"series": "on bare monoclinic ZrO₂(-111): ZnEt₂ loses one Et after another, the first as it arrives from the gas", "what_changes": "the number of ligands already lost", "here": 1}], "method": {"slab": "The slab was cut from the bulk crystal, with 3 trilayers, of which the lowest is held. Its back is bare and relaxed. The cell has r²SCAN+rVV10's own lattice constants. For this record DFT relaxed all but the 36 held atoms of the slab's 123 (ZnZr₃₆C₄H₁₀O₇₂), in a periodic cell of 11.97 by 12.18 Å at 114° (1.33 nm²) that is 27.5 Å high.", "dft": "Plane-wave PAW DFT in our DFT code, with a cutoff of 540 eV (around which the plane waves fade out), the Γ point alone, Gaussian smearing of 0.01 eV and a dipole correction. Structures were converged on r²SCAN+rVV10's own forces, to 0.03 eV/Å unless a doubt says otherwise, by our optimiser, in which a learned potential only chooses the next point. Each energy is then a single point with a search for lower electronic states, magnetic ones included. The values in HSE06-D3(BJ), rev-vdW-DF2, RPBE and ωB97M-V are such single points on r²SCAN+rVV10's structures, and not those methods' own minima or saddles. RPBE has no dispersion term, so can put a state that dispersion binds, as it does a large adsorbed molecule, far too high.", "search": "Paths were searched with the potential PET-MAD (PET-MAD-S 1.6, learned from r²SCAN without spin), with D3(BJ) added. From 6 choices of reacting atoms it relaxed 224 poses with the bonds half made, tried to climb from 35 of them to saddles, and drove the bonds from 20 other starts, and found 28 paths, repeats included. A second learned potential made 168 further searches for saddles. The path that is given began as the second potential's proposal. 4 of the lowest paths were then tried in DFT. The record gives one that runs downhill from the gas if there is one, and otherwise the lowest, preferring those without side reactions. Each saddle has a negative curvature in DFT, and was followed down on both sides. A lower path, or another reaction altogether, may exist.", "zero_point_terms": "They are harmonic, from the vibrations of 18 atoms at and around the reacting bonds, with all the others held. Each is for r²SCAN+rVV10's own states, and needn't suit a method whose value is between others.", "warnings": "The optimiser's points go through the program's interface for dynamics, which can warn of a trajectory's energy whenever the search jumps to an unrelated structure. A real change of electronic state at a given structure shows against its single point, and is then listed as a doubt."}, "known_errors": ["This sort of step hasn't been checked against measurements. Where 17 of our saddles' energies from the gas were set against experiments, mostly for small molecules on silicon and metals, r²SCAN+rVV10 was off by 0.38 eV on average (70% of their mean size), and too low in 16. On the same structures the error was 0.30 eV (55%) in rev-vdW-DF2, 0.28 eV (51%) in RPBE.", "In 97 random steps of this kind, searched with one potential, a second search with twice the tries found a path more than 0.1 eV lower, or one with no barrier, in 16, where barriers averaged 0.9 eV. Three slower ones hadn't ended, and neither search can find a mechanism that wasn't among its routes.", "On our structures, mostly of non-metals, VASP's single points repeated 133 of r²SCAN+rVV10's barriers to 0.008 eV on average (1% of their mean size), and 159 reaction energies to 0.012 eV (1%). A finer k-mesh moved such values by under 0.01 eV on average (under 1%), and by 0.17 eV at most.", "Energies are electronic ones, extrapolated to no smearing, with no zero-point, thermal or entropy terms and no spin–orbit coupling. They hold for this slab and coverage, and the slab's size wasn't varied for this case."], "doubts": ["Some of these results are doubtful; see the notes after them."], "reacting_bonds": {"site_and_mechanism": "towards a Zr atom bonded to six O, with the Zn brought to an O atom bonded to three Zr", "bonds_to_form": ["C111–Zr89", "Zn109–O102"], "bonds_to_break": ["Zn109–C111"], "bonds_free_to_break_or_stay": ["O102–Zr89"]}, "outcome": "One saddle was found on the path.", "values": [{"quantity": "barrier", "definition": "The energy of the saddle less that of the surface before the step.", "eV": {"r²SCAN+rVV10": 2.17, "HSE06-D3(BJ)": 2.09, "rev-vdW-DF2": 2.27, "RPBE": 2.51, "ωB97M-V": 2.19}, "agreement": "The slab's 4 methods with dispersion span 0.18 eV, or 8% of r²SCAN+rVV10's value.", "zero_point_term_to_add_eV": {"r²SCAN+rVV10": -0.04}}, {"quantity": "reverse barrier", "definition": "The energy of the saddle less that of the path's end.", "eV": {"r²SCAN+rVV10": 0.04, "HSE06-D3(BJ)": -0.01, "rev-vdW-DF2": 0.03, "RPBE": -0.08, "ωB97M-V": 0.02}, "agreement": "The slab's 4 methods with dispersion lie on both sides of zero, and span 0.05 eV. RPBE, without dispersion, has the opposite sign to r²SCAN+rVV10.", "zero_point_term_to_add_eV": {"r²SCAN+rVV10": -0.02}}, {"quantity": "largest rise", "definition": "Each method's own largest rise from one state to a later one, between the reactants and the products, among the states that it calculated. In r²SCAN+rVV10 it's from the surface before the step to the saddle.", "eV": {"r²SCAN+rVV10": 2.17, "HSE06-D3(BJ)": 2.1, "rev-vdW-DF2": 2.27, "RPBE": 2.59, "ωB97M-V": 2.19}, "agreement": "The slab's 4 methods with dispersion span 0.17 eV, or 8% of r²SCAN+rVV10's value.", "zero_point_term_to_add_eV": {"r²SCAN+rVV10": -0.04}}, {"quantity": "reaction energy", "definition": "The energy of the path's end less that of the surface before the step. It's negative where the step releases energy. The product is the minimum in which this path ends, and may not be the lowest.", "eV": {"r²SCAN+rVV10": 2.13, "HSE06-D3(BJ)": 2.1, "rev-vdW-DF2": 2.24, "RPBE": 2.59, "ωB97M-V": 2.17}, "agreement": "The slab's 4 methods with dispersion agree on the sign, and span 0.14 eV, or 7% of r²SCAN+rVV10's value. RPBE, without dispersion, has the same sign as r²SCAN+rVV10.", "zero_point_term_to_add_eV": {"r²SCAN+rVV10": -0.02}}], "rate_constants": {"about": "log₁₀ of rates in s⁻¹ over one saddle at one site, by harmonic transition-state theory. Each takes its method's energies, and r²SCAN+rVV10's quantum vibrations of the atoms that the zero-point terms cover, with those under 50 cm⁻¹ raised to that. The spread is that of the methods with dispersion. It isn't the whole error, since tunnelling, other paths, anharmonic motion and the other atoms' entropy are left out. None is given where a barrier is too low for the theory, or from a molecule that the method binds by under 3kT. They haven't been checked against measurements, and aren't rates of growth or etching.", "tables": [{"of": "From the surface before the step over the saddle.", "rates": [{"celsius": 100, "log10_per_second": {"r²SCAN+rVV10": -16.8, "HSE06-D3(BJ)": -15.7, "rev-vdW-DF2": -18.2, "RPBE": -21.5, "ωB97M-V": -17.2}, "spread_in_decades": 2.5}, {"celsius": 200, "log10_per_second": {"r²SCAN+rVV10": -10.7, "HSE06-D3(BJ)": -9.9, "rev-vdW-DF2": -11.8, "RPBE": -14.4, "ωB97M-V": -11.0}, "spread_in_decades": 1.9}, {"celsius": 300, "log10_per_second": {"r²SCAN+rVV10": -6.8, "HSE06-D3(BJ)": -6.0, "rev-vdW-DF2": -7.7, "RPBE": -9.8, "ωB97M-V": -7.0}, "spread_in_decades": 1.7}, {"celsius": 400, "log10_per_second": {"r²SCAN+rVV10": -4.0, "HSE06-D3(BJ)": -3.4, "rev-vdW-DF2": -4.8, "RPBE": -6.6, "ωB97M-V": -4.2}, "spread_in_decades": 1.4}]}]}, "notes": ["A separate search over sites and conformers found no product of this equation alone that lies more than 0.05 eV below this path's."], "states": {"about": "All of these are r²SCAN+rVV10's, unless a key names another method. An atom's number is its place in the cell, and a bonded neighbour is any atom within about 1.3 times the sum of the covalent radii, which at a saddle can be a mere contact. Energies count from the surface before the step, with any arriving gas far away. An imaginary wavenumber is from DFT's curvature along a direction that the optimiser's model gave, so its size is a lower limit. A slab's gap and edges are those of the whole thin slab at its k-points, surface states and underside included, so they aren't the material's own. The dipole is the whole cell's, and is positive where its positive end is on top.", "in_order": [{"state": "the surface before the step", "is": "a minimum", "energy_eV": 0.0, "lengths_Å": {"C111–Zr89": 4.86, "Zn109–O102": 3.58, "Zn109–C111": 1.92, "O102–Zr89": 2.1}, "bonded_neighbours_Å": {"Zr89": "O94 2.06, O102 2.10, O68 2.11, O78 2.13, O80 2.13, O87 2.15", "O102": "Zr89 2.10, Zr92 2.24, Zr99 2.31", "Zn109": "O107 1.82, C111 1.92", "C111": "H115 1.09, H116 1.09, C110 1.53, Zn109 1.92"}, "bader_charges_e": {"Zr89": 2.64, "O102": -1.36, "Zn109": 0.97, "C111": -0.27}, "gap_eV": {"r²SCAN+rVV10": 2.61, "HSE06-D3(BJ)": 3.52}, "band_edges_from_the_vacuum_eV": {"r²SCAN+rVV10": {"highest_filled": -5.16, "lowest_empty": -2.55}, "HSE06-D3(BJ)": {"highest_filled": -5.7, "lowest_empty": -2.18}}, "dipole_e_Å": 0.13}, {"state": "the path's start", "is": "a minimum", "energy_eV": 0.0, "lengths_Å": {"C111–Zr89": 4.88, "Zn109–O102": 3.59, "Zn109–C111": 1.92, "O102–Zr89": 2.1}}, {"state": "the saddle", "is": "a saddle", "energy_eV": 2.17, "lengths_Å": {"C111–Zr89": 2.34, "Zn109–O102": 1.9, "Zn109–C111": 3.2, "O102–Zr89": 2.34}, "angles_deg": {"Zn109–C111–Zr89": 63, "O102–Zr89–C111": 72, "C111–Zn109–O102": 59, "Zr89–O102–Zn109": 89}, "imaginary_wavenumber_per_cm": 51, "bonded_neighbours_Å": {"Zr89": "O94 2.03, O78 2.09, O87 2.20, O80 2.22, O102 2.34, O68 2.40, C111 2.34", "O102": "Zn109 1.90, Zr92 2.07, Zr89 2.34", "Zn109": "O107 1.84, O102 1.90, O104 2.13", "C111": "H115 1.10, H116 1.11, C110 1.53, Zr89 2.34"}, "bader_charges_e": {"Zr89": 2.55, "O102": -1.28, "Zn109": 1.24, "C111": -0.39}, "gap_eV": {"r²SCAN+rVV10": 2.27, "HSE06-D3(BJ)": 3.14}, "dipole_e_Å": 0.12, "other_bonds_since_the_reactants": "Zr99–O102 parted"}, {"state": "the path's end", "is": "a minimum", "energy_eV": 2.13, "lengths_Å": {"C111–Zr89": 2.39, "Zn109–O102": 1.88, "Zn109–C111": 3.66, "O102–Zr89": 2.34}, "bonded_neighbours_Å": {"Zr89": "O94 2.04, O78 2.11, O87 2.18, O80 2.23, O68 2.34, O102 2.34, C111 2.39", "O102": "Zn109 1.88, Zr92 2.10, Zr89 2.34", "Zn109": "O107 1.83, O102 1.88, O104 2.12", "C111": "H115 1.10, H116 1.11, C110 1.53, Zr89 2.39"}, "bader_charges_e": {"Zr89": 2.57, "O102": -1.28, "Zn109": 1.23, "C111": -0.43}, "gap_eV": {"r²SCAN+rVV10": 2.29, "HSE06-D3(BJ)": 3.16}, "dipole_e_Å": 0.25, "other_bonds_since_the_reactants": "Zr99–C110 formed, and Zr99–O102 parted"}]}, "structures": {"about": "Positions in Å of the reacting groups and the atoms that hold them, with the vacuum along +z. The slab is periodic in its plane, so two bonded atoms may be printed a cell apart. The minima and saddles are r²SCAN+rVV10's.", "the path's start": "O68 7.30 1.98 11.29; O78 8.90 3.64 12.65; O80 8.11 0.04 12.83; O87 6.54 3.86 13.67; Zr89 7.67 2.06 13.36; Zr92 10.16 -0.40 13.65; O94 5.75 1.53 13.92; Zr99 10.78 3.55 13.90; O102 9.52 1.65 14.27; O104 8.91 -1.94 14.42; O107 6.23 -0.99 14.86; Zn109 7.59 -0.79 16.05; C110 10.33 -0.33 16.87; C111 8.90 -0.39 17.40; H115 8.64 0.55 17.89; H116 8.82 -1.16 18.17", "the saddle": "O68 7.30 2.00 11.24; O78 9.02 3.48 12.84; O80 8.12 0.07 12.80; O87 6.49 3.93 13.29; Zr89 7.65 2.08 13.60; Zr92 10.25 -0.50 13.61; O94 5.70 1.59 13.84; Zr99 10.90 3.74 13.93; O102 9.31 0.93 14.79; O104 8.93 -1.96 14.47; O107 6.33 -0.86 14.85; Zn109 7.99 -0.29 15.40; C110 8.95 3.35 16.49; C111 7.67 2.87 15.80; H115 6.86 3.59 16.00; H116 7.32 1.94 16.31", "the path's end": "O68 7.30 2.00 11.27; O78 9.05 3.49 12.71; O80 8.12 0.08 12.81; O87 6.49 3.92 13.28; Zr89 7.69 2.14 13.57; Zr92 10.23 -0.50 13.61; O94 5.76 1.63 13.98; Zr99 10.86 3.73 13.95; O102 9.26 0.92 14.83; O104 8.91 -1.97 14.46; O107 6.29 -0.90 14.86; Zn109 7.95 -0.32 15.38; C110 9.44 3.38 16.44; C111 8.16 3.32 15.60; H115 7.60 4.25 15.76; H116 7.49 2.56 16.05"}, "notes_on_the_results": {"doubts": ["At the saddle none of the step's own bonds is clearly forming or breaking: each is either well beyond a bond's length or little changed by the unstable mode, in which H115 moves most. So it's either a very loose saddle or that of another motion on the way, such as a group's turning. Values that rest on it are this path's, and a better path may lie lower."]}, "run_times": ["search for the lowest product with the learned potential PET-MAD and D3(BJ), 2 runs (123 atoms): 692 to 1,019 s each on 16 vCPUs (AMD EPYC).", "first guesses at the step's saddles with the learned potential PET-MAD and D3(BJ), 2 runs (123 atoms): 505 to 662 s each on 16 vCPUs (AMD EPYC).", "relaxations with a learned potential, and not DFT, 2 runs (123 atoms): 22 to 47 s each on one shared H100.", "checks of the proposed structures with the learned potential PET-MAD and D3(BJ), 3 runs (123 atoms): 26 to 213 s each on 8 vCPUs (AMD EPYC, Intel Xeon).", "r²SCAN+rVV10 relaxation in our DFT code, with the learned potential PET-MAD choosing the steps, 10 runs (108 to 123 atoms): 64 to 430 s each on 16 vCPUs (AMD EPYC, Intel Xeon).", "r²SCAN+rVV10 single point in our DFT code, with a search for lower electronic states, 13 runs (108 to 123 atoms): 62 to 236 s each on 16 vCPUs (AMD EPYC, AMD EPYC 9755, Intel Xeon, Intel Xeon 6975P-C).", "r²SCAN+rVV10 relaxation of a molecule in our DFT code, with the learned potential PET-MAD choosing the steps (15 atoms): 30 s on 8 vCPUs (AMD EPYC).", "r²SCAN+rVV10 single point of a molecule in our DFT code, with a search for lower electronic states (15 atoms): 37 s on 8 vCPUs (AMD EPYC).", "search for the step's paths with the learned potential PET-MAD and D3(BJ) (123 atoms): 3,046 s on 16 vCPUs (Intel Xeon).", "searches for saddles and their ends with a learned potential, and not DFT, 3 runs (123 atoms): 36 to 320 s each on one shared H100.", "turning groups about their bonds, with no energies: 2 s on 4 vCPUs (AMD EPYC).", "r²SCAN+rVV10 search for saddles and their ends in our DFT code, with the learned potential PET-MAD choosing the steps (123 atoms): 7,823 s on 16 vCPUs (AMD EPYC).", "rev-vdW-DF2 single point in our DFT code, with a search for lower electronic states (123 atoms): 82 s on 16 vCPUs (AMD EPYC 9755).", "RPBE single point in our DFT code, with a search for lower electronic states (123 atoms): 79 s on 16 vCPUs (Intel Xeon 6975P-C).", "HSE06-D3(BJ) single point in our DFT code, with a search for lower electronic states (123 atoms): 19 s on one H100.", "ωB97M-V single point in our DFT code, with a search for lower electronic states (123 atoms): 43 s on one H100.", "rev-vdW-DF2 single points on 2 structures in our DFT code, with a search for lower electronic states (123 atoms): 166 s on 16 vCPUs (AMD EPYC 9755).", "RPBE single points on 2 structures in our DFT code, with a search for lower electronic states (123 atoms): 109 s on 16 vCPUs (Intel Xeon 6975P-C).", "HSE06-D3(BJ) single points on 2 structures in our DFT code, with a search for lower electronic states (123 atoms): 36 s on one H100.", "ωB97M-V single points on 2 structures in our DFT code, with a search for lower electronic states (123 atoms): 92 s on one H100.", "r²SCAN+rVV10 force constants by finite differences in our DFT code, 3 runs (123 atoms): 885 to 1,544 s each on 16 vCPUs (AMD EPYC, Intel Xeon)."]}